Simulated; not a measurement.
{"formula": "TlHfS2Cl", "space_group": "P2_1/m", "property": "refractive index and optical absorption", "method": {"name": "r²SCAN+rVV10 by independent particles, moved to HSE06's gap, without excitons, local fields, phonons or spin–orbit coupling", "program": "dft", "known_error": "In our tests on 54 crystals with direct gaps over 1.2 eV, it missed the refractive index measured below the gap by 3% on average, while Abbe numbers were about a quarter too high, and absorption near the edge was often only half the measured."}, "notes": ["If p, d or f levels of Tl form a band edge, spin–orbit coupling mixes them, which can brighten a weak or forbidden transition, though not one that parity forbids, and can shrink the spread between polarisations.", "The onsets share the error of HSE06's gap. In our tests on 150 semiconductors to which it gave 1 to 4 eV, HSE06 missed the measured gap by 0.3 eV on average, and was up to about 1 eV too narrow in ionic ones.", "In our tests on five halides of Tl or Pb, HSE06's gap with the coupling was 0.4 to 1.0 eV narrower than the measured one.", "Coordinates of k are in the reciprocal axes of the conventional cell.", "The remaining notes are on the crystal's structure and ground state.", "The gap in r²SCAN+rVV10 is typically 20 to 30% too narrow, by our tests."], "values": {"refractive_index_at_long_wavelengths": 2.51, "electronic_permittivity": 6.32, "refractive_index_at_589_nm": 2.74, "refractive_index_at_589_nm_by_polarisation": {"nearly perpendicular to the ab plane": 2.55, "at 6° from a": 2.75, "along b": 2.91}, "birefringence_at_long_wavelengths": 0.224, "birefringence_at_589_nm": 0.359, "abbe_number": null, "onset_of_direct_absorption_at_1_per_μm_eV": 2.59, "onset_above_band_gap_eV": 0.45, "onset_of_direct_absorption_at_10_per_μm_eV": 3.09, "direct_absorption_at_589_nm_per_μm": 0, "efficiency_of_an_ideal_solar_cell_0.5_μm_thick_by_direct_absorption_percent": 12.2}, "structure": {"cell": {"a": 8.332, "b": 3.678, "c": 8.804, "beta": 107.52}, "sites": [["Tl", "2e", 0.1956, 0.25, 0.2634], ["Hf", "2e", 0.683, 0.25, 0.1444], ["S", "2e", 0.127, 0.25, 0.8879], ["S", "2e", 0.5315, 0.25, 0.8425], ["Cl", "2e", 0.7894, 0.25, 0.4337]], "relaxed_in": "r²SCAN+rVV10", "starting_structure": "a calculated one from the Alexandria database"}, "ground_state": {"method": "r²SCAN+rVV10", "program": "dft", "energy_above_hull_meV_per_atom": 7, "magnetic_order": "none"}, "notes_on_the_results": {"notes": ["Every transition is moved up by 0.49 eV, which makes the least direct gap 2.15 eV, as in HSE06. That is also its band gap, to within 0.02 eV.", "The transition across r²SCAN+rVV10's least direct gap, at a point near k = (0.46, 0, −0.2), is weak: its Kane energy 2|p|²/m is 0.03 eV, as a mean over polarisations. The first transition at that point whose mean Kane energy is 1 eV or more lies 1.01 eV higher.", "Direct absorption that is under 1 per μm, but can still matter in a thick piece, begins at the least direct gap of 2.15 eV.", "Some polarisation reaches 1 per μm at 2.32 eV, and at 3.26 eV all of them do, a spread of 0.94 eV. The first polarisation lies at 13° from a and the last perpendicular to the ab plane, 78° apart. In between, the strongest absorption falls back to 0.97 per μm, at 2.52 eV.", "Up to 9 eV, the mean ε₂, smoothed by 0.1 eV, has peaks of 8.3 at 4.3 eV and 7.5 at 6.7 eV.", "The mean index rises by 0.2341 from 656 to 486 nm, for an Abbe number of 7.5, which doesn't count, since the crystal absorbs at or near those wavelengths.", "Sunlight (AM1.5G) offers 11.8 mA/cm² above the band gap of 2.14 eV, of which a film 500 nm thick on a mirror, with no reflection at its front, absorbs 7.3. With only the radiative loss of a perfect absorber with that gap, a film's efficiency would be 12.2%."]}, "run_times": {"this_property": ["HSE06 single point with band energies (10 atoms, 48 k-points, bands at 5 k-points): 17 s on 16 vCPUs (Intel Xeon).", "r²SCAN+rVV10 single point with independent-particle optics (10 atoms, 72 k-points, 36-point k-mesh for the optics, 115 bands, k·p interpolation between the k-points): 72 s on 4 vCPUs (Intel Xeon).", "r²SCAN+rVV10 single point with independent-particle optics (10 atoms, 72 k-points, 1 k-point for the optics, 29 empty bands): 28 s on 4 vCPUs (Intel Xeon).", "Together these used 11 vCPU-minutes."]}}